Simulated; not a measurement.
{"formula": "MoTeSe", "space_group": "R3m", "property": "large polarons", "method": {"name": "r²SCAN+rVV10, by Fröhlich's model and Feynman's solution of it, from the band masses, the Born charges and the vibrations at Γ, with the response to a field in r²SCAN", "program": "dft", "known_error": "In our tests on six simple semiconductors and halides, the electrons' coupling lay within 20% of the value that follows from measurements in five (listed by Devreese, arXiv:cond-mat/0004497) and was half of it in CuCl (whose measured phonon we took from memory), and holes, edges of d or f bands and compounds of Pb, Bi or Po weren't tested."}, "notes": ["Spin–orbit coupling is left out. Where an edge is made of the levels of Te or Se, other than s levels, it can change that carrier's mass severalfold, and the other values change with the mass.", "Masses are in electron masses, at the polar phonons' energy from each band edge, and α is the Fröhlich coupling. The model leaves out short-range forces, which can trap a carrier whatever its α.", "Here k is in the reciprocal vectors of the cell that is given.", "The remaining notes are on the crystal's structure and ground state.", "Without spin–orbit coupling, a narrow gap in r²SCAN+rVV10 of a compound of Sb, Te, Hg or Tl can be too wide as well as too narrow."], "caution": "Some of these results are doubtful; see the notes after them.", "structure": {"cell": {"a": 3.426, "c": 20.349}, "sites": [["Mo", "3a", 0, 0, 0], ["Te", "3a", 0, 0, 0.4245], ["Se", "3a", 0, 0, 0.2547]], "relaxed_in": "r²SCAN+rVV10", "starting_structure": "a calculated one from the Open Quantum Materials Database"}, "values": {"electron_frohlich_coupling": 0.061, "electron_polaron_binding_meV": 1.7, "electron_polaron_mass_m_e": 0.61, "hole_frohlich_coupling": 0.082, "hole_polaron_binding_meV": 2.3, "hole_polaron_mass_m_e": 1.1, "mean_longitudinal_polar_phonon_meV": 28}, "ground_state": {"method": "r²SCAN+rVV10", "program": "dft", "energy_above_hull_meV_per_atom": 25, "magnetic_order": "none"}, "notes_on_the_results": {"notes": ["ε∞ is 14.61 and ε₀ is 15.4, and 1/ε∞ − 1/ε₀, as a mean over directions, is 0.00353. The longitudinal polar modes that screen most lie between 17 and 33 meV.", "Electrons, at a point near k = (0.2, 0.2, 0): the conductivity mass is 0.60, and α uses ⟨√m⟩² = 0.61. Summed over the polar modes, α is 0.06, and with a mean phonon of 28 meV the length √(ħ/2mω) is 14.8 Å. The polaron is bound by 1.7 meV, and its mass is 0.61. Another valley at a point near k = (0.33, 0.32, 0.3), 0.11 eV further from the gap, is left out.", "Holes, at the zone-boundary point k = (0, 0, 1.5): the conductivity mass is 1.1, and α uses ⟨√m⟩² = 1.1. Summed over the polar modes, α is 0.08, and with a mean phonon of 28 meV the length √(ħ/2mω) is 10.9 Å. The polaron is bound by 2.3 meV, and its mass is 1.1.", "With so narrow a calculated gap, ε∞ and a light band's mass can be far off, and the polarons' values with them."]}, "run_times": {"this_property": ["r²SCAN+rVV10 finite-difference Γ-point phonons with their ground state (3 atoms, 432 k-points): 23 s on 16 vCPUs (Intel Xeon).", "r²SCAN DFPT permittivity and Born charges with their ground state (3 atoms, 432 k-points, further k-points of its own for the field's response): 22 s on 4 vCPUs (AMD EPYC).", "r²SCAN+rVV10 single point with band energies, 5 runs (3 atoms, 432 k-points): from 5 s (bands at 15 k-points) to 15 s (bands at 196 k-points) on 4 vCPUs (Intel Xeon), summing to 49 s.", "Together these used 11 vCPU-minutes."]}}